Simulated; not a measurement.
{"material": "MoB on In₂AsP(001)", "family": "metallic compounds on III–V and II–VI semiconductors", "design": {"semiconductor": "In2AsP", "face": "(001)", "contact": "MoB"}, "name": "MoB on In₂AsP(001)", "semiconductor": "In2AsP", "semiconductor_face": "(001)", "contact": "MoB", "contact_structure": "relaxed from COD 9008953", "contact_space_group": "I4_1/amd", "spin": "none, so any magnetic order is left out", "terminating_element": null, "segregated_element": null, "method": "Periodic cells of alternating semiconductor and contact, each with two interfaces and its own orientation of the contact, which takes the strain. The learned potential PET-MAD chose each cell's endings and arrangement. Our DFT code then relaxed all but the semiconductor's middle in r²SCAN (PAW, 480 eV). A barrier joins r²SCAN's Fermi level to the bulk's HSE06 band edges through the electrostatic potential in that middle, with spin–orbit coupling in the valence edge. It and the interface energy are means of the cell's two interfaces. The interface energy is against the bulk semiconductor and the strained contact, whose strain energy is the learned potential's, at the chemical potentials given, which are in the middle of any range that is left free, and against the pure element for any added atoms. That with no reservoir has each cell at the potentials that favour it least, of those that the two crystals allow with the difference between the two mixed elements held as given. A relaxation has settled once its forces are under 0.12 eV/Å and the next step promises under 0.03 eV, or once they are under 0.35 eV/Å and two steps have gained under 0.03 eV.", "check_against_measurements": {"summary": "This method failed its comparison with measurements on such contacts. Against 47 published barriers of cleanly laid contacts on III–V crystals, nearly all pure metals and two on an antimony-covered face, it was 0.30 eV off (root mean square), and 0.19 eV too low on average. The difference between two contacts on one crystal was 0.22 eV off, which is worse than the 0.17 eV of predicting none, though the difference between two semiconductors under one metal did beat that. These compounds, the ordered alloys and interface energies are unchecked. So these values are this method's, and aren't known to be a real contact's.", "properties": {}}, "notes": ["with one cell, the barrier is that of the arrangement found, and another search could give a different one", "arsenic's chemical potential is against its layers as r²SCAN relaxed them, which lie much further apart than in grey arsenic", "every interface is clean and at 0 K; the search lets the outer 3 to 4 Å of each crystal mix, which for a reactive metal can take up most or all of the contact, as that may be only 11 Å thick", "the search is short and can miss the lowest arrangement, and the barriers have no image lowering or band bending", "the k-mesh is shifted to leave out the zone's centre, so states at a band's very edge aren't sampled; a negative barrier means that the Fermi level lies in the band, and its size is rough", "VASP supplied the band edges' small steps from the k-mesh to the true extrema, and the spin–orbit shift", "the two mixed elements' chemical potentials differ as the energies of formation of InAs and InP do, or as nearly as the contact allows", "In₂AsP is an ordered crystal, which stands for the alloy with equal parts"], "caution": "Some of these results are doubtful; see the notes after them.", "electron_barrier_eV": -0.02, "hole_barrier_eV": 0.77, "hse06_band_gap_eV": 0.75, "interface_energy_J_per_m2": 1.57, "interface_energy_with_no_reservoir_J_per_m2": 2.29, "values_are": "means over the cells", "cells_without_a_result": 0, "barrier_standard_error_eV": 0.14, "barrier_standard_error_is": "from the 0.14 eV by which such a contact's cells usually scatter", "chemical_potentials_against_the_elements_eV": {"In": -0.37, "As": -0.39, "P": -0.37, "Mo": -0.53, "B": -0.53}, "cells": [{"contact_face": "(001)", "contact_strains_percent": [1.6, 1.6], "area_angstrom2": 90.2, "formula": "As25B72In45Mo81P29", "electron_barrier_eV": -0.02, "hole_barrier_eV": 0.77, "interface_energy_J_per_m2": 1.57, "k_mesh": [4, 4, 1], "largest_force_eV_per_angstrom": 0.17, "relaxation_settled": true, "thickest_mixed_layer_angstrom": 0.0, "contact_atoms": 153, "contact_atoms_over_3.6_angstrom_from_the_semiconductors": 114, "structure_from_the_learned_potential": {"lattice_angstrom": [[-8.495, 4.248, 0.0], [-4.247, -8.496, 0.0], [-0.798, -4.692, 47.058]], "species": ["B", "B", "B", "B", "B", "B", "B", "B", "B", "Mo", "Mo", "Mo", "Mo", "Mo", "Mo", "Mo", "Mo", "Mo", "Mo", "Mo", "Mo", "Mo", "Mo", "Mo", "Mo", "Mo", "Mo", "P", "P", "P", "P", "P", "P", "P", "In", "In", "In", "In", "In", "As", "As", "As", "As", "As", "In", "In", "In", "In", "In", "P", "P", "P", "P", "P", "In", "In", "In", "In", "In", "As", "As", "As", "As", "As", "In", "In", "In", "In", "In", "P", "P", "P", "P", "P", "In", "In", "In", "In", "In", "As", "As", "As", "As", "As", "In", "In", "In", "In", "In", "P", "P", "P", "P", "P", "In", "In", "In", "In", "In", "As", "As", "As", "As", "As", "In", "In", "In", "In", "In", "P", "P", "P", "P", "P", "In", "In", "In", "In", "In", "As", "As", "As", "As", "As", "P", "P", "Mo", "Mo", "Mo", "Mo", "Mo", "Mo", "Mo", "Mo", "Mo", "B", "B", "B", "B", "B", "B", "B", "B", "B", "B", "B", "B", "B", "B", "B", "B", "B", "B", "Mo", "Mo", "Mo", "Mo", "Mo", "Mo", "Mo", "Mo", "Mo", "Mo", "Mo", "Mo", "Mo", "Mo", "Mo", "Mo", "Mo", "Mo", "B", "B", "B", "B", "B", "B", "B", "B", "B", "B", "B", "B", "B", "B", "B", "B", "B", "B", "Mo", "Mo", "Mo", "Mo", "Mo", "Mo", "Mo", "Mo", "Mo", "Mo", "Mo", "Mo", "Mo", "Mo", "Mo", "Mo", "Mo", "Mo", "B", "B", "B", "B", "B", "B", "B", "B", "B", "B", "B", "B", "B", "B", "B", "B", "B", "B", "Mo", "Mo", "Mo", "Mo", "Mo", "Mo", "Mo", "Mo", "Mo", "Mo", "Mo", "Mo", "Mo", "Mo", "Mo", "Mo", "Mo", "Mo", "B", "B", "B", "B", "B", "B", "B", "B", "B"], "cartesian_positions_angstrom": [[-5.669, 0.704, -17.303], [-2.82, -0.698, -17.301], [-4.245, -3.544, -17.286], [-8.493, -4.945, -17.285], [-8.492, 2.126, -17.284], [-7.082, -2.119, -17.279], [-5.656, -6.372, -17.279], [-11.329, -3.541, -17.276], [-9.901, -0.702, -17.275], [-2.117, -2.821, -16.609], [-6.376, 2.828, -16.609], [-4.927, -1.413, -16.609], [-3.569, 1.42, -16.609], [-3.514, -5.661, -16.594], [-9.225, -2.828, -16.594], [-6.37, -4.244, -16.578], [-7.785, 0.026, -16.572], [-0.704, -0.016, -16.571], [-2.887, -0.71, -14.92], [-5.603, 0.719, -14.92], [-7.056, -2.121, -14.889], [-5.678, -6.37, -14.89], [-11.292, -3.547, -14.86], [-9.937, -0.692, -14.86], [-8.49, 2.131, -14.841], [-4.229, -3.51, -14.755], [-8.507, -4.98, -14.752], [-2.085, -2.748, -13.961], [-6.406, 2.76, -13.954], [-6.37, -4.245, -13.953], [-9.168, -2.725, -13.87], [-3.573, -5.763, -13.872], [-3.471, 1.392, -13.821], [-5.022, -1.384, -13.823], [-0.182, -0.164, -12.537], [-8.316, 0.16, -12.538], [-4.097, -4.016, -11.882], [-8.636, -4.46, -11.881], [-4.243, 0.006, -11.706], [-6.366, -4.242, -10.516], [-1.965, -0.034, -10.493], [-6.524, 0.046, -10.501], [-10.864, -4.259, -10.553], [-10.367, 0.02, -10.548], [-6.396, 2.187, -8.934], [-10.619, -2.121, -8.991], [-6.35, -6.367, -8.938], [-6.393, -2.113, -8.941], [-2.1, -2.177, -8.931], [-8.495, -6.372, -7.501], [-8.495, -2.124, -7.501], [-4.247, -6.372, -7.501], [-4.247, -2.124, -7.501], [-8.495, 2.124, -7.501], [-8.495, -4.248, -6.048], [-8.495, 0.0, -6.048], [-4.247, -4.248, -6.048], [-4.247, 0.0, -6.048], [0.0, 0.0, -6.048], [-10.618, -4.248, -4.501], [-10.618, 0.0, -4.501], [-6.371, -4.248, -4.501], [-6.371, 0.0, -4.501], [-2.124, 0.0, -4.501], [-6.371, 2.124, -2.952], [-10.618, -2.124, -2.952], [-6.371, -6.372, -2.952], [-6.371, -2.124, -2.952], [-2.124, -2.124, -2.952], [-8.495, -6.372, -1.5], [-8.495, -2.124, -1.5], [-4.247, -6.372, -1.5], [-4.247, -2.124, -1.5], [-8.495, 2.124, -1.5], [-8.495, -4.248, -0.047], [-8.495, 0.0, -0.047], [-4.247, -4.248, -0.047], [-4.247, 0.0, -0.047], [0.0, 0.0, -0.047], [-10.618, -4.248, 1.5], [-10.618, 0.0, 1.5], [-6.371, -4.248, 1.5], [-6.371, 0.0, 1.5], [-2.124, 0.0, 1.5], [-6.371, 2.124, 3.048], [-10.618, -2.124, 3.048], [-6.371, -6.372, 3.048], [-6.371, -2.124, 3.048], [-2.124, -2.124, 3.048], [-8.495, -6.372, 4.501], [-8.495, -2.124, 4.501], [-4.247, -6.372, 4.501], [-4.247, -2.124, 4.501], [-8.495, 2.124, 4.501], [-8.495, -4.248, 5.954], [-8.495, 0.0, 5.954], [-4.247, -4.248, 5.954], [-4.247, 0.0, 5.954], [0.0, 0.0, 5.954], [-10.618, -4.248, 7.501], [-10.618, 0.0, 7.501], [-6.371, -4.248, 7.501], [-6.371, 0.0, 7.501], [-2.124, 0.0, 7.501], [-6.467, 2.133, 9.036], [-10.634, -2.111, 9.057], [-6.304, -6.397, 8.989], [-6.352, -2.111, 9.006], [-2.091, -2.135, 9.103], [-8.479, -6.37, 10.33], [-8.474, -2.09, 10.441], [-4.264, -6.355, 10.557], [-4.279, -2.256, 10.563], [-8.484, 2.236, 10.664], [-4.357, 0.015, 11.687], [-8.096, -4.286, 11.798], [-5.227, -4.348, 11.888], [-8.385, -0.013, 11.989], [-12.55, -4.005, 12.315], [-10.108, -3.984, 13.401], [-10.265, -0.458, 13.933], [-5.705, 0.971, 13.957], [-2.957, -0.534, 13.962], [-7.079, -1.965, 13.999], [-8.58, 2.418, 14.226], [-5.745, -6.043, 14.253], [-9.344, -2.544, 15.418], [-0.861, 0.267, 15.425], [-7.852, 0.266, 15.439], [-6.439, 3.069, 15.446], [-2.139, -2.557, 15.483], [-3.572, 1.628, 15.487], [-5.08, -1.1, 15.51], [-3.68, -5.389, 15.522], [-6.437, -3.992, 15.534], [-8.564, -4.701, 16.163], [-11.449, -3.267, 16.165], [-4.338, -3.263, 16.179], [-7.195, -1.866, 16.234], [-10.003, -0.448, 16.232], [-8.556, 2.402, 16.249], [-5.75, 0.981, 16.271], [-2.916, -0.445, 16.277], [-5.752, -6.105, 16.293], [-10.002, -3.975, 17.128], [-2.922, -3.977, 17.176], [-8.589, -1.138, 17.18], [-4.335, -6.825, 17.192], [-5.754, -2.565, 17.198], [-7.176, -5.391, 17.203], [-1.494, -1.14, 17.218], [-4.334, 0.271, 17.223], [-7.167, 1.667, 17.225], [-7.869, 3.812, 17.871], [-7.903, -3.258, 17.874], [-10.703, -1.859, 17.879], [-5.041, 2.403, 17.883], [-9.281, 0.967, 17.882], [-3.618, -1.86, 17.891], [-6.478, -0.443, 17.896], [-2.206, 0.976, 17.913], [-5.038, -4.677, 17.914], [-8.587, -1.147, 19.682], [-7.166, 1.685, 19.688], [-10.001, -3.978, 19.674], [-5.752, -2.565, 19.679], [-4.337, 0.269, 19.688], [-7.17, -5.389, 19.679], [-2.919, -3.982, 19.679], [-1.5, -1.149, 19.687], [-4.33, -6.81, 19.68], [-7.878, -3.27, 20.364], [-6.463, -0.441, 20.372], [-5.045, 2.393, 20.366], [-5.045, -4.689, 20.374], [-3.628, -1.857, 20.367], [-2.211, 0.977, 20.372], [-10.707, -1.857, 20.366], [-9.29, 0.974, 20.37], [-7.874, 3.807, 20.364], [-7.169, -1.857, 21.398], [-5.753, 0.976, 21.402], [-8.586, -4.687, 21.396], [-4.336, -3.273, 21.399], [-2.92, -0.44, 21.401], [-5.752, -6.104, 21.398], [-10.0, -0.441, 21.4], [-8.582, 2.391, 21.402], [-11.414, -3.273, 21.396], [-9.293, -2.564, 22.087], [-7.877, 0.268, 22.091], [-6.459, 3.104, 22.088], [-6.462, -3.978, 22.088], [-5.045, -1.149, 22.089], [-3.629, 1.688, 22.089], [-3.627, -5.396, 22.088], [-2.213, -2.564, 22.089], [-0.795, 0.27, 22.089], [-8.584, -4.687, 23.867], [-7.168, -1.854, 23.867], [-5.751, 0.978, 23.868], [-5.752, -6.103, 23.867], [-4.336, -3.27, 23.867], [-2.92, -0.438, 23.868], [-11.415, -3.27, 23.867], [-9.999, -0.438, 23.868], [-8.584, 2.394, 23.868], [-6.46, -3.981, 24.558], [-5.044, -1.148, 24.559], [-3.628, 1.684, 24.559], [-3.629, -5.396, 24.558], [-2.213, -2.564, 24.559], [-0.797, 0.267, 24.559], [-9.292, -2.564, 24.556], [-7.876, 0.268, 24.558], [-6.46, 3.1, 24.557], [-7.875, -3.273, 25.585], [-6.458, -0.44, 25.587], [-5.043, 2.392, 25.589], [-5.043, -4.688, 25.586], [-3.628, -1.855, 25.589], [-2.211, 0.975, 25.589], [-10.706, -1.856, 25.586], [-9.29, 0.976, 25.589], [-7.875, 3.807, 25.587], [-7.167, -5.395, 26.277], [-5.75, -2.562, 26.275], [-4.335, 0.271, 26.277], [-4.334, -6.811, 26.275], [-2.918, -3.978, 26.277], [-1.502, -1.148, 26.278], [-9.998, -3.979, 26.275], [-8.582, -1.146, 26.275], [-7.166, 1.686, 26.276], [-7.881, -3.274, 28.056], [-6.46, -0.434, 28.06], [-5.046, 2.396, 28.068], [-5.042, -4.687, 28.058], [-3.628, -1.852, 28.061], [-2.21, 0.973, 28.061], [-10.697, -1.853, 28.057], [-9.285, 0.972, 28.068], [-7.871, 3.803, 28.06], [-7.172, -5.398, 28.738], [-5.755, -2.56, 28.727], [-4.336, 0.269, 28.75], [-4.33, -6.817, 28.728], [-2.913, -3.979, 28.739], [-1.502, -1.15, 28.751], [-9.996, -3.981, 28.739], [-8.585, -1.148, 28.738], [-7.166, 1.684, 28.742]]}, "structure_relaxed_in_r2scan": {"lattice_angstrom": [[-8.495, 4.248, 0.0], [-4.247, -8.496, 0.0], [-0.798, -4.694, 47.116]], "species": ["B", "B", "B", "B", "B", "B", "B", "B", "B", "Mo", "Mo", "Mo", "Mo", "Mo", "Mo", "Mo", "Mo", "Mo", "Mo", "Mo", "Mo", "Mo", "Mo", "Mo", "Mo", "Mo", "Mo", "P", "P", "P", "P", "P", "P", "P", "In", "In", "In", "In", "In", "As", "As", "As", "As", "As", "In", "In", "In", "In", "In", "P", "P", "P", "P", "P", "In", "In", "In", "In", "In", "As", "As", "As", "As", "As", "In", "In", "In", "In", "In", "P", "P", "P", "P", "P", "In", "In", "In", "In", "In", "As", "As", "As", "As", "As", "In", "In", "In", "In", "In", "P", "P", "P", "P", "P", "In", "In", "In", "In", "In", "As", "As", "As", "As", "As", "In", "In", "In", "In", "In", "P", "P", "P", "P", "P", "In", "In", "In", "In", "In", "As", "As", "As", "As", "As", "P", "P", "Mo", "Mo", "Mo", "Mo", "Mo", "Mo", "Mo", "Mo", "Mo", "B", "B", "B", "B", "B", "B", "B", "B", "B", "B", "B", "B", "B", "B", "B", "B", "B", "B", "Mo", "Mo", "Mo", "Mo", "Mo", "Mo", "Mo", "Mo", "Mo", "Mo", "Mo", "Mo", "Mo", "Mo", "Mo", "Mo", "Mo", "Mo", "B", "B", "B", "B", "B", "B", "B", "B", "B", "B", "B", "B", "B", "B", "B", "B", "B", "B", "Mo", "Mo", "Mo", "Mo", "Mo", "Mo", "Mo", "Mo", "Mo", "Mo", "Mo", "Mo", "Mo", "Mo", "Mo", "Mo", "Mo", "Mo", "B", "B", "B", "B", "B", "B", "B", "B", "B", "B", "B", "B", "B", "B", "B", "B", "B", "B", "Mo", "Mo", "Mo", "Mo", "Mo", "Mo", "Mo", "Mo", "Mo", "Mo", "Mo", "Mo", "Mo", "Mo", "Mo", "Mo", "Mo", "Mo", "B", "B", "B", "B", "B", "B", "B", "B", "B"], "cartesian_positions_angstrom": [[-5.668, 0.712, -17.329], [-2.822, -0.708, -17.331], [-4.24, -3.537, -17.32], [-8.498, -4.955, -17.32], [-8.493, 2.126, -17.312], [-7.09, -2.118, -17.31], [-5.647, -6.374, -17.309], [-11.328, -3.535, -17.301], [-9.905, -0.709, -17.302], [-2.104, -2.823, -16.632], [-6.389, 2.826, -16.632], [-4.929, -1.401, -16.633], [-3.56, 1.403, -16.633], [-3.528, -5.658, -16.619], [-9.211, -2.834, -16.621], [-6.369, -4.247, -16.615], [-7.779, 0.025, -16.615], [-0.711, -0.022, -16.615], [-2.924, -0.695, -14.918], [-5.566, 0.699, -14.918], [-7.044, -2.096, -14.885], [-5.696, -6.394, -14.886], [-11.27, -3.544, -14.863], [-9.966, -0.7, -14.864], [-8.493, 2.125, -14.805], [-4.248, -3.506, -14.807], [-8.491, -4.985, -14.809], [-2.12, -2.761, -14.029], [-6.371, 2.764, -14.03], [-6.369, -4.247, -14.044], [-9.143, -2.731, -13.889], [-3.596, -5.762, -13.883], [-3.456, 1.387, -13.751], [-5.035, -1.382, -13.751], [-0.098, -0.266, -12.499], [-8.395, 0.272, -12.498], [-4.152, -3.944, -11.925], [-8.588, -4.549, -11.926], [-4.246, 0.002, -11.654], [-6.37, -4.248, -10.494], [-1.933, -0.043, -10.496], [-6.56, 0.045, -10.496], [-10.815, -4.268, -10.571], [-10.42, 0.022, -10.571], [-6.396, 2.177, -8.942], [-10.618, -2.123, -9.007], [-6.345, -6.388, -8.945], [-6.397, -2.107, -8.945], [-2.098, -2.176, -8.942], [-8.495, -6.372, -7.501], [-8.495, -2.124, -7.501], [-4.247, -6.372, -7.501], [-4.247, -2.124, -7.501], [-8.495, 2.124, -7.501], [-8.495, -4.248, -6.048], [-8.495, 0.0, -6.048], [-4.247, -4.248, -6.048], [-4.247, 0.0, -6.048], [0.0, 0.0, -6.048], [-10.618, -4.248, -4.501], [-10.618, 0.0, -4.501], [-6.371, -4.248, -4.501], [-6.371, 0.0, -4.501], [-2.124, 0.0, -4.501], [-6.371, 2.124, -2.952], [-10.618, -2.124, -2.952], [-6.371, -6.372, -2.952], [-6.371, -2.124, -2.952], [-2.124, -2.124, -2.952], [-8.495, -6.372, -1.5], [-8.495, -2.124, -1.5], [-4.247, -6.372, -1.5], [-4.247, -2.124, -1.5], [-8.495, 2.124, -1.5], [-8.495, -4.248, -0.047], [-8.495, 0.0, -0.047], [-4.247, -4.248, -0.047], [-4.247, 0.0, -0.047], [0.0, 0.0, -0.047], [-10.618, -4.248, 1.5], [-10.618, 0.0, 1.5], [-6.371, -4.248, 1.5], [-6.371, 0.0, 1.5], [-2.124, 0.0, 1.5], [-6.371, 2.124, 3.048], [-10.618, -2.124, 3.048], [-6.371, -6.372, 3.048], [-6.371, -2.124, 3.048], [-2.124, -2.124, 3.048], [-8.495, -6.372, 4.501], [-8.495, -2.124, 4.501], [-4.247, -6.372, 4.501], [-4.247, -2.124, 4.501], [-8.495, 2.124, 4.501], [-8.495, -4.248, 5.954], [-8.495, 0.0, 5.954], [-4.247, -4.248, 5.954], [-4.247, 0.0, 5.954], [0.0, 0.0, 5.954], [-10.618, -4.248, 7.501], [-10.618, 0.0, 7.501], [-6.371, -4.248, 7.501], [-6.371, 0.0, 7.501], [-2.124, 0.0, 7.501], [-6.477, 2.133, 9.046], [-10.636, -2.109, 9.064], [-6.306, -6.4, 8.993], [-6.368, -2.11, 9.022], [-2.077, -2.137, 9.112], [-8.486, -6.361, 10.31], [-8.492, -2.055, 10.448], [-4.261, -6.374, 10.553], [-4.271, -2.241, 10.543], [-8.48, 2.206, 10.686], [-4.354, 0.024, 11.674], [-8.121, -4.261, 11.76], [-5.258, -4.352, 11.82], [-8.298, -0.017, 12.081], [-12.553, -4.073, 12.256], [-10.12, -4.003, 13.4], [-10.319, -0.469, 13.917], [-5.667, 0.99, 13.938], [-2.979, -0.591, 13.937], [-7.029, -2.008, 13.962], [-8.579, 2.406, 14.239], [-5.739, -6.015, 14.18], [-9.327, -2.563, 15.444], [-0.846, 0.276, 15.449], [-7.815, 0.27, 15.456], [-6.429, 3.073, 15.484], [-2.176, -2.557, 15.504], [-3.585, 1.656, 15.506], [-5.072, -1.112, 15.536], [-3.692, -5.378, 15.553], [-6.45, -3.988, 15.58], [-8.562, -4.693, 16.198], [-11.435, -3.265, 16.191], [-4.35, -3.278, 16.228], [-7.189, -1.877, 16.272], [-9.999, -0.441, 16.243], [-8.56, 2.394, 16.274], [-5.747, 0.976, 16.297], [-2.908, -0.43, 16.286], [-5.751, -6.086, 16.305], [-9.998, -3.98, 17.152], [-2.924, -3.988, 17.206], [-8.578, -1.129, 17.195], [-4.334, -6.83, 17.21], [-5.754, -2.566, 17.23], [-7.177, -5.394, 17.241], [-1.497, -1.144, 17.224], [-4.328, 0.272, 17.236], [-7.171, 1.648, 17.237], [-7.88, 3.813, 17.904], [-7.909, -3.264, 17.926], [-10.688, -1.865, 17.912], [-5.032, 2.391, 17.921], [-9.278, 0.962, 17.931], [-3.616, -1.866, 17.92], [-6.47, -0.453, 17.953], [-2.201, 0.984, 17.953], [-5.045, -4.69, 17.967], [-8.582, -1.144, 19.694], [-7.169, 1.678, 19.704], [-10.0, -3.978, 19.69], [-5.756, -2.577, 19.706], [-4.337, 0.268, 19.706], [-7.168, -5.393, 19.709], [-2.92, -3.992, 19.7], [-1.497, -1.153, 19.7], [-4.327, -6.812, 19.699], [-7.88, -3.274, 20.398], [-6.457, -0.444, 20.399], [-5.047, 2.39, 20.391], [-5.042, -4.694, 20.41], [-3.627, -1.862, 20.39], [-2.208, 0.974, 20.398], [-10.703, -1.859, 20.394], [-9.288, 0.973, 20.396], [-7.873, 3.805, 20.384], [-7.17, -1.859, 21.417], [-5.751, 0.972, 21.422], [-8.588, -4.689, 21.413], [-4.331, -3.276, 21.42], [-2.917, -0.442, 21.417], [-5.749, -6.108, 21.421], [-9.999, -0.444, 21.419], [-8.581, 2.389, 21.421], [-11.41, -3.278, 21.41], [-9.294, -2.568, 22.107], [-7.874, 0.264, 22.111], [-6.458, 3.098, 22.105], [-6.462, -3.981, 22.114], [-5.041, -1.155, 22.107], [-3.629, 1.683, 22.107], [-3.623, -5.406, 22.112], [-2.211, -2.565, 22.104], [-0.791, 0.262, 22.108], [-8.58, -4.694, 23.89], [-7.168, -1.857, 23.888], [-5.75, 0.971, 23.89], [-5.755, -6.107, 23.89], [-4.335, -3.279, 23.891], [-2.918, -0.442, 23.891], [-11.415, -3.277, 23.887], [-9.994, -0.442, 23.888], [-8.585, 2.389, 23.891], [-6.458, -3.984, 24.586], [-5.042, -1.153, 24.582], [-3.628, 1.681, 24.585], [-3.628, -5.401, 24.585], [-2.213, -2.568, 24.584], [-0.796, 0.264, 24.584], [-9.29, -2.568, 24.584], [-7.873, 0.266, 24.588], [-6.46, 3.095, 24.586], [-7.876, -3.276, 25.608], [-6.457, -0.442, 25.611], [-5.044, 2.387, 25.606], [-5.043, -4.694, 25.61], [-3.627, -1.86, 25.606], [-2.212, 0.973, 25.607], [-10.705, -1.859, 25.606], [-9.29, 0.974, 25.607], [-7.877, 3.802, 25.61], [-7.164, -5.403, 26.302], [-5.752, -2.565, 26.297], [-4.333, 0.263, 26.3], [-4.336, -6.818, 26.298], [-2.924, -3.982, 26.3], [-1.506, -1.149, 26.301], [-10.003, -3.984, 26.3], [-8.578, -1.15, 26.301], [-7.166, 1.679, 26.303], [-7.884, -3.276, 28.08], [-6.468, -0.445, 28.089], [-5.047, 2.391, 28.088], [-5.044, -4.692, 28.083], [-3.621, -1.868, 28.094], [-2.218, 0.978, 28.093], [-10.7, -1.86, 28.079], [-9.289, 0.972, 28.087], [-7.867, 3.802, 28.091], [-7.174, -5.402, 28.778], [-5.762, -2.562, 28.773], [-4.337, 0.262, 28.787], [-4.325, -6.822, 28.772], [-2.914, -3.983, 28.777], [-1.503, -1.15, 28.788], [-9.996, -3.99, 28.777], [-8.586, -1.145, 28.778], [-7.168, 1.679, 28.788]]}}], "notes_on_the_results": {"notes": ["in cell 1 the two interfaces together are rich in the semiconductor's anions, as the search could choose among a face's endings and add atoms; a real contact with fewer to draw on could have another barrier", "at electron barriers under 0.10 eV the Fermi level is inside r²SCAN's own conduction band, whose electrons may hold the barrier up", "the search could add or remove atoms at the chemical potentials given, as if from a reservoir, and the interface energy includes what that gained; had the two crystals been their only source, with pure elements left over or the alloy's proportions shifted, the same cells would give 2.29 J/m², or less if those elements reacted in turn", "along (001) this ordered alloy is a stack of pure planes, and the search tried only three of each face's four endings, so which parent compound's layer meets the contact, and a surplus of up to a plane, may come from that limit or from only a slight preference"]}, "run_times": ["structure search with the learned potential PET-MAD, 3 runs (100 to 259 atoms): 587 to 1,435 s each on 16 vCPUs (AMD EPYC).", "r²SCAN relaxation in our DFT code (252 atoms): 463 s on 60 vCPUs (Intel Xeon).", "r²SCAN single point in our DFT code (252 atoms): 1,578 s on 60 vCPUs (Intel Xeon)."]}